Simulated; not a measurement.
{"formula": "NaSr3Be3(BO3)3F4", "space_group": "R3m", "property": "lattice thermal conductivity", "of": {"temperature_K": 600}, "method": {"name": "the phonons' Boltzmann equation with three-phonon, four-phonon and isotope scattering, and wave-like tunnelling between branches, on forces from r²SCAN", "program": "The DFT code, phono3py 4.13 and FourPhonon 1.3, with our own scripts for the force constants", "known_error": "In our tests near 300 K, some in PBEsol, crystals that were too anharmonic for this method or had imaginary modes came out at 0.3 to 4 times the measured value."}, "notes": ["An element's sites are numbered in the order in which the structure lists them.", "Wavevectors q are in the reciprocal axes of the conventional cell.", "The remaining notes are on the crystal's structure and ground state.", "The gap in r²SCAN is typically 20 to 30% too narrow, by our tests."], "caution": "Some of these results are doubtful; see the notes after them.", "values": {"conductivity_W_per_m_K": null}, "structure": {"cell": {"a": 10.506, "c": 8.373}, "sites": [["Na", "3a", 0, 0, 0.0003], ["Sr", "9b", 0.1308, 0.8692, 0.6671], ["Be", "9b", 0.242, 0.758, 0.9687], ["B", "9b", 0.1556, 0.8444, 0.1921], ["O", "9b", 0.2297, 0.7703, 0.1554], ["O", "18c", 0.0059, 0.2413, 0.2095], ["F", "3a", 0, 0, 0.2788], ["F", "9b", 0.2397, 0.7603, 0.4977]], "relaxed_in": "r²SCAN", "starting_structure": "a measured one from the Crystallography Open Database"}, "ground_state": {"method": "r²SCAN", "program": "dft", "energy_above_hull_meV_per_atom": 44, "magnetic_order": "none"}, "notes_on_the_results": {"notes": ["The conductivity isn't settled, since at 600 K the calculated widths of its phonons are on average 8.6% of their frequencies, and we trust this perturbation theory only up to 8%. Without four-phonon scattering, whose calculated rates are unsure once they are so high, the mean width would be 5.3%. The fitted force constants give no imaginary phonon.", "The solution itself came to 1.21 W/(m K), as a mean over directions. That and the figures below may be far off, and count as no values. In our tests, crystals that were too anharmonic mostly came out at 0.4 to 0.9 times their measured conductivities, but CuI at 4 times. The force constants were fitted to the forces in 62 randomly displaced supercells, with Born charges found by perturbation theory with r²SCAN.", "By direction, the solution came to 1.27 W/(m K) in the plane of a and b, and 1.09 along c.", "The heat capacity is 3.07 MJ/(m³ K). In displacements as large as classical thermal motion's, the cubic forces are 20% of the harmonic ones. The strongest bonds set that figure, which says little of a loosely held atom. Over all the modes, most of which carry little heat, the phonons' widths are on average 8.6% of their frequencies, and would be 5.3% without four-phonon scattering. Four-phonon collisions make 28% of the scattering of those that carry the heat.", "Half of the heat is carried by phonons below 59 cm⁻¹, and nine tenths below 569, in a spectrum that reaches 1381 and whose widest gap runs from 1046 to 1263. Half is carried by free paths of over 2.7 nm, in modes that hold 0.67% of the heat capacity. Half is carried by phonons that are faster than 2.7 km/s, and half by those that live longer than 1.1 ps. These medians follow whichever modes still carry the heat, so more scattering can raise them.", "By frequency, in steps of 100 cm⁻¹ from zero, the shares of the heat are 67, 8, 3, 7, 2, 3, 2, 1 and 3%, with 3% above 900. By branch, counted from the lowest at each wavevector, the first 6 carry 9, 26, 6, 23, 1 and 2%, and the other 63 together 33%.", "These are the 8 modes with the largest shares of the heat on this mesh of 375 wavevectors, each with its number of equivalent wavevectors, its frequency, speed and lifetime, and their joint share: branch 4 at q = (1/5, 0, 0), ×6, 46 cm⁻¹, 6.0 km/s, 2.4 ps, 7.1%; branch 2 at q = (1/5, 0, 0), ×6, 21 cm⁻¹, 3.0 km/s, 8.5 ps, 6.0%; branch 4 at q = (0, 0, 1/5), ×2, 48 cm⁻¹, 5.8 km/s, 5.0 ps, 5.7%; branch 2 at q = (0, 1/5, 1/5), ×6, 34 cm⁻¹, 3.5 km/s, 4.7 ps, 4.3%; branch 4 at q = (0, 1/5, 1/5), ×6, 59 cm⁻¹, 4.9 km/s, 1.9 ps, 3.4%; branch 2 at q = (1/5, 0, 1/5), ×6, 36 cm⁻¹, 3.2 km/s, 4.2 ps, 3.4%; branch 4 at q = (1/5, 0, 1/5), ×6, 63 cm⁻¹, 4.8 km/s, 1.9 ps, 3.2%; branch 2 at q = (1/5, 1/5, 1/5), ×12, 46 cm⁻¹, 3.1 km/s, 1.9 ps, 2.4%. The modes nearest Γ also stand for the longer waves that the mesh misses, so their shares, and those of the lowest frequencies, depend on the mesh. The four-phonon rates are sampled at random, so the lifetime and share of a mode that is scattered mostly that way can be far off.", "It would be 21% higher without four-phonon scattering, 1% higher with one isotope of each element, and the same by relaxation times. Tunnelling between modes gives 57% of it, or 0.70 W/(m K), which is left out of the shares of the heat above. Our own correction for the longest sound waves, which phono3py's mesh samples poorly, gives 7% of the conductivity. In grains of 100 nm, whose walls scatter every phonon, it is 1.17 W/(m K), or 97% as much. That includes 0.70 W/(m K) of tunnelling, which was calculated again with the walls' scattering added to the modes' widths. Of the heat in those grains, tunnelling aside, half is carried below 63 cm⁻¹ and nine tenths below 610, and the lowest three branches carry 40%. With tunnelling, the conductivity within such a grain is 1.24 W/(m K) along a, 1.24 along b and 1.04 along c. Tunnelling isn't calculated again for the mean values without four-phonon scattering and with one isotope of each element, but is held at 0.70 W/(m K).", "By the fitted force constants, the lowest optical mode at Γ is 27 cm⁻¹, with 53% of its kinetic energy on O (41% on O2 and 11% on O1) and 44% on Sr; and the lowest mode of the waves that double the cell, at q = (1/2, 0, 1/2), is 40 cm⁻¹, moving the atoms mostly perpendicular to c, with 40% of its kinetic energy on Sr and 39% on O (30% on O2). Under 40 cm⁻¹ the fit can be off by tens of cm⁻¹, and can hide a weak instability. A mode can be low because its atoms are heavy, so these shares needn't show which atom is held most loosely.", "At 600 K its phonons are strongly damped. Heat then also shifts their frequencies, which is left out, and can change the value by a third or more.", "A separate calculation of its harmonic spectrum, by frozen waves, found no imaginary mode at its own wavevectors."]}, "run_times": {"this_property": ["Drawing of randomly displaced supercells: 2 s on 4 vCPUs (AMD EPYC).", "r²SCAN single point, 52 runs: from 8 s (92 atoms, 4 k-points) to 24 s (115 atoms, 9 k-points) on 16 vCPUs, summing to 11 min.", "r²SCAN single point, 14 runs: from 18 s to 36 s (both of those: 69 atoms, 4 k-points) on 4 vCPUs (AMD EPYC), summing to 5.8 min.", "r²SCAN DFPT permittivity and Born charges with their ground state (23 atoms, 54 k-points, further k-points of its own for the field's response): 15 s on 16 vCPUs (AMD EPYC).", "phono3py and FourPhonon, phonon Boltzmann transport with three-phonon scattering and randomly sampled four-phonon processes, after a fit of force constants to given forces (23 atoms, 375 three-phonon q-points): 3.9 min on 16 vCPUs (AMD EPYC).", "Together these used 4.4 vCPU-hours."]}}